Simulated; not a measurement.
{"formula": "PdPt2Sb2", "space_group": "R-3m", "property": "band gap", "method": {"name": "HSE06, without phonons or spin–orbit coupling, but for the values that name the coupling", "program": "dft", "known_error": "In our tests HSE06 closed several narrow gaps, of up to 0.3 eV, and an optical one of 0.75 eV. A zero can also be false where the real crystal has a lower symmetry."}, "structure": {"cell": {"a": 4.031, "c": 21.258}, "sites": [["Pd", "3a", 0, 0, 0], ["Pt", "6c", 0, 0, 0.1312], ["Sb", "6c", 0, 0, 0.4079]], "relaxed_in": "r²SCAN", "starting_structure": "a calculated one from the Alexandria database"}, "values": {"band_gap_eV": 0.0, "band_gap_with_spin_orbit_eV": 0.0}, "ground_state": {"method": "r²SCAN", "program": "dft", "energy_above_hull_meV_per_atom": 2, "band_gap_eV": 0.0, "band_gap_with_spin_orbit_eV": 0.0, "magnetic_order": "none"}, "notes_on_the_results": {"notes": ["When HSE06 is made self-consistent with spin–orbit coupling, there is still no gap."]}, "run_times": {"this_property": ["HSE06 single point with band energies (5 atoms, 196 k-points, bands at 5 k-points): 20 s on 16 vCPUs (AMD EPYC).", "r²SCAN+SOC single point with band energies (5 atoms, 256 k-points, with a search for the band edges over many further k-points): 13 s on 16 vCPUs (AMD EPYC).", "HSE06+SOC single point with band energies (5 atoms, 196 k-points, bands at 4 k-points): 2.5 min on 16 vCPUs (AMD EPYC).", "Together these used 49 vCPU-minutes."]}}